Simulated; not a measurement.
{"formula": "Y12Cu6Ga", "space_group": "Im-3", "property": "optical response and colour of a metal", "method": {"name": "r²SCAN", "program": "dft", "known_error": "In our tests on 21 metals, its reflectance near 633 nm missed the measured one by 4 percentage points in the median, but by 19 to 28 in copper, TiN and AuAl₂, and in an earlier test by 38 in VN."}, "notes": ["The spectrum is that of independent particles, without local fields or spin–orbit coupling. The free electrons' damping isn't calculated, but taken as 0.1 eV. The transitions between bands are smeared by 0.1 eV, and their lifetimes, which would smooth peaks and dips, are left out.", "A reflectance is a flat surface's at normal incidence, and the colour is that of its mirror reflection in daylight. They and ε are means over polarisations. The film is free-standing and has that mean ε, and the sunlight is AM1.5G. The sphere is far smaller than the wavelength, and a value for a range is a mean over photon energy.", "r²SCAN puts the filled d bands of Cu too high, so any transitions from them begin too low, in a true metal by some tenths of an eV.", "The lowest plasmon is taken as the first energy at which ε₁ rises through zero with an ε₂ under 2, or under 5 if that zero is sharp. The strongest peak of energy loss can lie far higher."], "values": {"unscreened_plasma_energy_of_free_electrons_eV": 1.54, "lowest_plasmon_eV": 6.84, "interband_onset_eV": null, "reflectance_percent": {"450 nm": 51, "550 nm": 54, "633 nm": 52, "650 nm": 54}, "permittivity_at_633_nm": {"ε1": -2.1, "ε2": 15}, "interband_ε2": {"0.5 eV": 71, "0.75 eV": 54, "1 eV": 38, "1.25 eV": 34, "1.5 eV": 22, "2 eV": 16, "3 eV": 8.5, "5 eV": 5.3}, "plasmonic_quality_−ε1/ε2_at_633_nm": 0.14, "colour_CIELAB": {"L*": 78, "a*": 0, "b*": 2, "C*": 2}, "sunlight_absorbed_by_an_opaque_piece_percent": 43, "daylight_through_a_10_nm_film_percent": 30, "absorption_of_a_small_sphere_in_water_um2_per_um3": {"400 to 700 nm": 22, "700 to 1350 nm": 5.5}, "mean_interband_ε2_from_800_to_2500_nm": 42}, "structure": {"cell": {"a": 9.83}, "sites": [["Y", "24g", 0, 0.1873, 0.2974], ["Cu", "12e", 0.1235, 0, 0.5], ["Ga", "2a", 0, 0, 0]], "relaxed_in": "r²SCAN", "starting_structure": "a calculated one from the Alexandria database"}, "ground_state": {"method": "r²SCAN", "program": "dft", "energy_above_hull_meV_per_atom": 23, "magnetic_order": "none"}, "notes_on_the_results": {"notes": ["The mean ε₁ first rises through zero at 0.12 eV, but with an ε₂ of 133 that is too damped to count as a plasmon. The lowest zero that is sharp, or has little loss, is the plasmon at 6.84 eV.", "Up to 8 eV, the mean ε₂ of the transitions between bands has local peaks of 72 at 0.5 eV and 4.7 at 7.3 eV. It is already over 1 at 0.3 eV, the lowest energy that is looked at, so no onset is given. A clear window, in which it stays under 1 just above the plasmon, is looked for only where the plasmon lies under 5 eV.", "The absorption of a small sphere of it in water has no strong, clear peak between 0.5 and 5 eV, but rises to 94 μm² per μm³ by 5 eV. The sphere's plasmon needs ε₁ near −3.5 and a small ε₂."]}, "run_times": {"this_property": ["r²SCAN single point with independent-particle optics (19 atoms, 5×5×5 k-mesh, 323 bands, k·p interpolation between the k-points): 4.7 min on 4 vCPUs (Intel Xeon)."]}}